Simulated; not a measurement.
{"formula": "HfNb3C4", "space_group": "Cmmm", "property": "plasma frequency and Fermi velocity", "method": {"name": "r²SCAN", "program": "The DFT code and BoltzTraP2 26.3.1", "known_error": "In our tests on 28 metals, its plasma frequencies missed the measured ones by 13% in the median and were mostly too high, most of all in the magnets Fe and FeSn, at 1.7 and 2.6 times the measured."}, "notes": ["BoltzTraP2 interpolated the bands from 6750 irreducible k-points. The sums over the Fermi surface are at 300 K, without spin–orbit coupling. The plasma frequency is Drude's, unscreened. All electrons are taken to have one mean free path λ, which isn't calculated. Correlations that make electrons heavier are left out."], "values": {"plasma_frequency_eV": 5.89, "rms_fermi_velocity_1e5_m_per_s": 6.86, "resistivity_times_mean_free_path_1e-16_ohm_m2": 10.1, "lowest_plasma_frequency_eV": 5.82, "highest_plasma_frequency_eV": 5.95, "resistivity_times_mean_free_path_along_best_axis_1e-16_ohm_m2": 9.75, "resistivity_times_mean_free_path_along_worst_axis_1e-16_ohm_m2": 10.3}, "structure": {"cell": {"a": 6.396, "b": 9.024, "c": 3.194}, "sites": [["Hf", "2a", 0, 0, 0], ["Nb", "2b", 0.5, 0, 0], ["Nb", "4f", 0.25, 0.25, 0.5], ["C", "4h", 0.2541, 0, 0.5], ["C", "4i", 0, 0.2522, 0]], "relaxed_in": "r²SCAN", "starting_structure": "a calculated one from the Alexandria database"}, "ground_state": {"method": "r²SCAN", "program": "dft", "energy_above_hull_meV_per_atom": 2, "magnetic_order": "none"}, "notes_on_the_results": {"notes": ["The plasma frequency is 5.95 eV along b, 5.91 along c and 5.82 along a, with a root mean square of 5.89. On their own k-mesh, these sums have 0.33 states per eV and atom at the Fermi level.", "The resistivity times λ is 9.75 × 10⁻¹⁶ Ω m² along b, 10.2 along a and 10.3 along c, with a harmonic mean of 10.1."]}, "run_times": {"this_property": ["r²SCAN single point with band energies (8 atoms, 432 k-points, bands at 144 k-points): 16 s on 4 vCPUs (AMD EPYC).", "r²SCAN single point with band energies, 11 runs (8 atoms, 432 k-points): from 8 s (bands at 320 k-points) to 23 s (bands at 2,250 k-points) on 16 vCPUs (AMD EPYC), summing to 2.6 min.", "BoltzTraP2, band interpolation and Boltzmann transport, 4 runs (8 atoms, 4 bands): from 7 s (144 irreducible k-points) to 31 s (2,445 irreducible k-points) on 4 vCPUs (Intel Xeon), summing to 55 s.", "BoltzTraP2, band interpolation and Boltzmann transport (8 atoms, 4 bands, 6,750 irreducible k-points): 2.6 min on 32 vCPUs (Intel Xeon).", "Together these used 2.2 vCPU-hours."]}}